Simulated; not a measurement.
{"formula": "BaCaS2", "space_group": "R-3m", "property": "spin–orbit splittings at the band edges", "method": {"name": "r²SCAN with spin–orbit coupling", "program": "dft", "known_error": "In our tests on 11 semiconductors with no atom heavier than tellurium, r²SCAN's split-off energies were typically 5% under the measured ones (in Carrier and Wei, arXiv:cond-mat/0403409), while its gaps are usually too narrow, and its spin splittings have had only one test against measurement (Sakano et al., arXiv:1205.3005)."}, "notes": ["The bands, and so the gap, were made self-consistent with spin–orbit coupling, with no atom moved.", "The crystal has an inversion, which with time reversal keeps every level twofold, so no band's spins are split.", "Coordinates of k are in the reciprocal axes of the conventional cell.", "The remaining notes are on the crystal's structure and ground state.", "The gap in r²SCAN+rVV10 is typically 20 to 30% too narrow, by our tests."], "structure": {"cell": {"a": 4.254, "c": 21.043}, "sites": [["Ba", "3a", 0, 0, 0], ["Ca", "3b", 0, 0, 0.5], ["S", "6c", 0, 0, 0.2408]], "relaxed_in": "r²SCAN+rVV10", "starting_structure": "a calculated one from the Alexandria database"}, "values": {"r²SCAN_gap_without_the_coupling_eV": 2.46, "r²SCAN_gap_with_the_coupling_eV": 2.44, "valence_top_at": "Γ", "conduction_bottom_at": "zone-boundary point k = (0, 0.5, 1)", "valence_split_off_energy_eV": 0.11, "valence_spin_splitting_meV": 0, "valence_spin_splitting_coefficient_α_eV_Å": 0, "conduction_spin_splitting_meV": 0, "conduction_spin_splitting_coefficient_α_eV_Å": 0}, "ground_state": {"method": "r²SCAN+rVV10", "program": "dft", "energy_above_hull_meV_per_atom": 50, "magnetic_order": "none"}, "notes_on_the_results": {"notes": ["Without the coupling, the valence edge at Γ has three levels within 81 meV. With it, the second pair of levels there lies 68 meV lower than the first, and the third 162 meV lower. That fits one threefold level which the crystal field has split, with a split-off energy of 113 meV, though the levels' orbitals weren't examined.", "Without the coupling, the conduction edge isn't a threefold level that lies clear of the other bands, so it gets no split-off energy."]}, "run_times": {"this_property": ["r²SCAN single point, 2 runs (4 atoms): 4 s (108 k-points) and 6 s (392 k-points) on 4 vCPUs (AMD EPYC).", "r²SCAN single point with band energies, 2 runs (4 atoms, 108 k-points): 5 s (bands at 8 k-points) and 7 s (bands at 68 k-points) on 4 vCPUs (AMD EPYC).", "r²SCAN+SOC single point with band energies (4 atoms, 108 k-points, with a search for the band edges over many further k-points): 6 s on 16 vCPUs (AMD EPYC).", "Together these used 3.1 vCPU-minutes."]}}